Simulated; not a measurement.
{"material": "amorphous Si₇₆P₂₄ oxide", "family": "silicate glasses and oxynitrides", "design": {"base": "Si", "second": "P", "second_percent": 24, "third": null, "third_percent": 0, "fourth": null, "fourth_percent": 0, "nitrogen": 0}, "nominal_atomic_percent": {"O": 67.95, "P": 7.69, "Si": 24.36}, "method": "One cell of this glass, which learned potentials quenched from the melt and DFT then relaxed. One cell's values scatter about the glass's. Springs kept the hot anions from pairing. So fast a quench leaves more disorder than a real glass has, and the composition may really crystallise or unmix. VASP then calculated the cells in r²SCAN+rVV10 at one k-point, without spin. A cell counts as relaxed if no force is over 0.15 eV/Å. A learned potential proposes how the ions follow a strain or a field, and directions in which it slides are pinned. That can leave one cell's modulus a fifth too high. The moduli are Voigt's averages, an upper bound. Neighbours are counted within 1.32 times the cation's usual distance to its three nearest anions, and their means are over the cations. The mean bond length averages each kind of bond's median. The formation energy is from the elements' crystals and molecules, whose runs had their own cutoff and k-meshes, with no correction. The electrons' responses are plain r²SCAN's. The spectrum is of independent electrons on a finer mesh, with the empty bands raised by HSE06's shift. Tauc's line is fitted where α is 30,000 to 200,000 per cm, and no gap is given where it ends well below the cells' lowest transitions. The index is at 633 nm, from ε∞ in a finite field, with that spectrum's dispersion.", "check_against_measurements": {"summary": "Against measurements on dense films and bulk glasses of oxides and oxynitrides, this method's mean error, and its root-mean-square error in a change, were: density 1% low and 5% (45 cases); Young's modulus 18% low and 21% (29 cases); index 1% high and 3% (34 cases); dielectric constant κ 3% low and 37% (76 cases); Tauc gap 13% low and 23% (31 cases, and 1 with no value). Over amorphous materials of all sorts, they were 1% high and 2% for 50 bond lengths, and 1% high and 13% for 53 coordination numbers. No formation energy or thermal conductivity was compared.", "properties": {"density": {"bar": "met", "least_change_taken_as_resolved": "12%"}, "Young's modulus": {"bar": "missed, with an error in a change of 21% (23% among films), against a bar of 11% and 64% for predicting no change", "least_change_taken_as_resolved": "26%"}, "refractive index": {"bar": "missed, with an error in a change of 4.1% among films, against a bar of 3.5% and 19% for predicting no change", "least_change_taken_as_resolved": "7%"}, "dielectric constant κ": {"bar": "missed, with an error in a change of 37% (45% among films), against a bar of 15% and 90% for predicting no change", "least_change_taken_as_resolved": "57%"}, "Tauc gap": {"bar": "missed, with an error in a change of 23%, against a bar of 9% and 39% for predicting no change", "least_change_taken_as_resolved": "26%"}, "mean bond length": {"bar": "missed, with an error in a change of 2.7% among films, against a bar of 2% and 22% for predicting no change", "least_change_taken_as_resolved": "4%"}, "mean coordination number": {"bar": "missed, with an error in a change of 13% (15% among films), against a bar of 10% and 69% for predicting no change", "least_change_taken_as_resolved": "17%"}}}, "atoms_in_the_cell": {"O": 70, "P": 8, "Si": 25}, "density_g_per_cm3": 2.233, "youngs_modulus_gpa": 67.196, "mean_coordination": 4.03, "mean_bond_length_angstrom": 1.604, "formation_energy_ev_per_atom": -2.786, "static_dielectric_constant": 3.878, "refractive_index": 1.464, "tauc_gap_ev": 8.097, "bulk_modulus_gpa": 34.606, "shear_modulus_gpa": 28.561, "electronic_dielectric_constant": 2.122, "hse06_gap_between_levels_at_gamma_ev": 6.362, "failures": [], "structure_from_the_learned_potential": {"cubic_cell_side_angstrom": 11.522, "positions_angstrom": {"O": [[6.522, 4.17, 1.684], [1.055, 10.685, 3.909], [0.829, 3.841, 4.675], [7.078, 9.122, 8.172], [9.559, 0.271, 4.542], [6.341, 1.371, 0.764], [8.023, 0.205, 9.467], [1.2, 9.042, 5.846], [5.588, 8.891, 3.591], [2.257, 2.099, 6.201], [1.318, 0.586, 10.758], [3.131, 10.184, 10.892], [7.602, 4.057, 3.995], [7.312, 2.381, 8.534], [5.386, 5.558, 6.229], [0.704, 5.643, 9.153], [6.01, 2.154, 3.205], [1.262, 4.633, 7.001], [6.321, 11.499, 7.488], [3.698, 7.145, 1.272], [10.559, 10.541, 6.684], [2.079, 3.615, 10.017], [9.423, 9.762, 9.41], [6.734, 4.235, 10.621], [5.298, 9.303, 6.181], [4.559, 9.76, 8.621], [1.896, 11.174, 1.544], [0.39, 6.969, 1.448], [10.765, 3.692, 8.315], [11.473, 8.42, 7.726], [2.24, 5.078, 1.628], [2.415, 6.026, 10.867], [7.006, 8.861, 1.413], [4.393, 4.856, 0.324], [8.025, 6.598, 4.439], [8.175, 9.146, 3.8], [1.405, 8.299, 3.471], [10.718, 5.969, 7.202], [9.905, 4.848, 4.871], [10.262, 7.638, 3.35], [0.797, 10.386, 8.785], [0.974, 1.445, 8.312], [7.779, 8.103, 10.536], [6.612, 11.105, 2.771], [5.202, 2.266, 10.04], [11.2, 4.688, 2.494], [10.454, 0.485, 9.711], [8.755, 0.898, 6.948], [11.361, 9.522, 1.857], [5.914, 3.064, 6.044], [3.026, 4.795, 5.315], [4.128, 7.173, 4.811], [5.039, 4.768, 3.716], [3.255, 9.609, 4.52], [0.994, 6.305, 5.074], [0.309, 4.824, 11.45], [3.72, 1.057, 0.319], [5.258, 8.599, 10.905], [6.454, 6.483, 0.475], [7.708, 4.848, 6.493], [10.988, 0.554, 2.314], [11.284, 1.467, 6.15], [5.876, 4.389, 8.255], [1.496, 11.235, 6.607], [9.092, 10.994, 0.117], [9.056, 7.461, 8.33], [8.433, 1.374, 2.37], [5.51, 11.193, 10.541], [10.279, 2.6, 3.671], [9.638, 8.026, 5.838]], "P": [[1.232, 1.239, 6.763], [1.504, 4.999, 5.477], [1.732, 9.416, 4.493], [3.271, 5.874, 0.711], [9.26, 11.118, 10.198], [6.216, 4.32, 6.73], [1.424, 4.867, 10.329], [11.509, 4.871, 7.927]], "Si": [[6.846, 1.099, 2.276], [4.585, 9.899, 10.241], [6.288, 3.274, 9.397], [6.057, 4.948, 0.38], [10.032, 0.41, 6.09], [6.594, 8.037, 0.096], [0.045, 8.082, 2.543], [6.227, 3.759, 3.218], [10.255, 7.536, 7.251], [8.317, 5.092, 4.971], [5.2, 1.118, 11.186], [6.883, 9.52, 2.874], [4.62, 8.717, 4.835], [0.622, 5.38, 1.431], [4.391, 5.59, 4.945], [7.58, 0.867, 8.039], [0.482, 9.921, 7.209], [2.525, 11.51, 0.098], [0.535, 10.903, 2.331], [8.288, 8.617, 9.117], [0.532, 0.32, 9.392], [10.912, 4.011, 3.931], [9.779, 1.162, 3.207], [9.022, 7.885, 4.364], [5.809, 9.946, 7.594]]}}, "structure_relaxed_by_dft": {"cubic_cell_side_angstrom": 11.545, "positions_angstrom": {"O": [[6.547, 4.201, 1.709], [1.062, 10.694, 3.91], [0.833, 3.87, 4.7], [7.092, 9.147, 8.178], [9.573, 0.279, 4.539], [6.35, 1.378, 0.766], [8.051, 0.209, 9.476], [1.185, 9.07, 5.85], [5.588, 8.938, 3.601], [2.222, 2.113, 6.196], [1.32, 0.584, 10.763], [3.136, 10.211, 10.904], [7.615, 4.049, 4.023], [7.333, 2.385, 8.565], [5.387, 5.548, 6.263], [0.708, 5.63, 9.186], [6.028, 2.155, 3.208], [1.267, 4.668, 7.019], [6.33, 11.525, 7.507], [3.699, 7.162, 1.252], [10.558, 10.562, 6.68], [2.069, 3.596, 10.026], [9.436, 9.788, 9.414], [6.752, 4.235, 10.664], [5.306, 9.325, 6.194], [4.572, 9.783, 8.641], [1.893, 11.192, 1.533], [0.397, 6.978, 1.453], [10.802, 3.695, 8.308], [11.483, 8.444, 7.731], [2.257, 5.095, 1.635], [2.441, 5.997, 10.884], [7.017, 8.872, 1.424], [4.414, 4.867, 0.351], [8.044, 6.594, 4.437], [8.179, 9.151, 3.818], [1.391, 8.304, 3.486], [10.746, 5.984, 7.245], [9.925, 4.844, 4.897], [10.276, 7.649, 3.355], [0.812, 10.411, 8.776], [0.974, 1.444, 8.309], [7.788, 8.144, 10.556], [6.651, 11.128, 2.766], [5.219, 2.274, 10.062], [11.241, 4.698, 2.515], [10.48, 0.471, 9.695], [8.757, 0.907, 6.951], [11.381, 9.54, 1.866], [5.951, 3.066, 6.097], [3.02, 4.832, 5.332], [4.165, 7.183, 4.828], [5.055, 4.762, 3.75], [3.244, 9.598, 4.539], [0.985, 6.333, 5.1], [0.333, 4.821, 11.485], [3.724, 1.056, 0.309], [5.266, 8.626, 10.935], [6.47, 6.503, 0.462], [7.721, 4.872, 6.512], [11.013, 0.551, 2.322], [11.283, 1.477, 6.165], [5.922, 4.408, 8.29], [1.465, 11.273, 6.589], [9.137, 11.03, 0.093], [9.066, 7.478, 8.348], [8.456, 1.39, 2.366], [5.522, 11.219, 10.562], [10.313, 2.604, 3.678], [9.647, 8.019, 5.849]], "P": [[1.208, 1.247, 6.762], [1.502, 5.029, 5.495], [1.724, 9.422, 4.497], [3.287, 5.882, 0.712], [9.286, 11.144, 10.196], [6.241, 4.332, 6.763], [1.435, 4.851, 10.357], [11.541, 4.883, 7.947]], "Si": [[6.869, 1.104, 2.275], [4.594, 9.923, 10.262], [6.313, 3.281, 9.431], [6.08, 4.964, 0.396], [10.031, 0.415, 6.092], [6.604, 8.062, 0.098], [0.035, 8.093, 2.544], [6.243, 3.759, 3.234], [10.269, 7.548, 7.268], [8.335, 5.092, 4.986], [5.211, 1.122, 11.208], [6.896, 9.54, 2.881], [4.629, 8.737, 4.847], [0.634, 5.389, 1.445], [4.403, 5.597, 4.968], [7.59, 0.872, 8.052], [0.466, 9.947, 7.204], [2.527, 11.534, 0.089], [0.537, 10.922, 2.331], [8.298, 8.64, 9.129], [0.54, 0.319, 9.394], [10.938, 4.017, 3.95], [9.802, 1.172, 3.203], [9.034, 7.889, 4.37], [5.816, 9.971, 7.606]]}}, "run_times": ["melt and quench on the learned potential PET-MAD-S 1.6, 4 runs (100 to 103 atoms): 3,250 to 6,116 s each on 4 vCPUs (AMD EPYC, Intel Xeon).", "r²SCAN+rVV10 relaxation in VASP, 6 runs (100 to 103 atoms): 242 to 366 s each on 16 vCPUs (AMD EPYC, Intel Xeon).", "r²SCAN response to a field in VASP, 4 runs (100 to 103 atoms): 932 to 1,949 s each on 16 vCPUs (AMD EPYC).", "r²SCAN response to a field in VASP (again, by damped steps, as the Born charges had missed their sum rule), 3 runs (100 to 103 atoms): 948 to 2,890 s each on 16 vCPUs (AMD EPYC, Intel Xeon).", "r²SCAN+rVV10 force constants in VASP, 4 runs (100 to 103 atoms): 463 to 660 s each on 16 vCPUs (AMD EPYC).", "r²SCAN+rVV10 elastic constants in VASP, 6 runs (100 to 103 atoms): 590 to 1,178 s each on 16 vCPUs (AMD EPYC, Intel Xeon).", "HSE06 levels in VASP, 4 runs (100 to 103 atoms): 118 to 162 s each on 16 vCPUs (AMD EPYC, Intel Xeon).", "r²SCAN optical spectrum in VASP, 4 runs (100 to 103 atoms): 437 to 870 s each on 16 vCPUs (AMD EPYC, Intel Xeon).", "melt and quench on the learned potential PET-MAD-S 1.6 (with VASP's single points, to correct its pressure), 2 runs (103 atoms): 4,843 to 6,406 s each on 4 vCPUs (AMD EPYC)."]}